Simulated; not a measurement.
{"step": "H2* → 2 H*", "covered_by": "PF3*, 3 in the cell, or 3.0 a nm²", "face": "Rh(111)", "about": "Part of a network of reactions for the thermal atomic layer deposition of Rh on itself. The slab was cut from the crystal at rev-vdW-DF2's lattice (a = 3.811 Å), and is 6.6 Å thick, with its lowest 50% of atoms held. In rev-vdW-DF2's tests of this slab with Cl, CO and an adatom, a finer k-mesh than the energies' moved an energy of adsorption by up to 0.01 eV (0.6%), a wider cell (where the site was the same) by 0.04 eV (2.1%), and more held layers by 0.06 eV (3.0%), where the percentages are of those energies' mean size. The clean slab has no moment in rev-vdW-DF2, but r²SCAN+rVV10 has a magnetic state that is 3 meV an atom lower, which isn't used.", "method": "Plane-wave PAW DFT in our DFT code. rev-vdW-DF2 made the structures and vibrations, from starts that learned potentials proposed, and r²SCAN+rVV10, optB88-vdW and RPBE are single points on those structures. optB88-vdW is close kin to rev-vdW-DF2, so their agreement shows little. RPBE has no dispersion, so it binds large fragments too weakly, to the slab and to each other. A star marks what is adsorbed. Energies are electronic, with no zero-point energy unless they say so. PET-MAD ran with D3 dispersion. The slab is Rh64, with its lowest 32 atoms held, in a cell of 1.01 nm² by 22.5 Å, with a dipole correction. Its k-mesh is 2×2 shifted for structures and 3×3 shifted for energies, which are extrapolated from a Gaussian smearing of 0.2 eV. Each energy had a search for lower electronic states. rev-vdW-DF2's also tested for a magnet, and the other methods have spin only where it found one. In a bond or a structure the slab's atoms are marked (s) and the layer's (l), and z is from the slab's highest atom under the layer alone. Atoms count as bonded within 1.22 times the sum of their covalent radii plus 0.1 Å, and hollows of different stacking aren't told apart. Wavenumbers are with the slab held still, so by the reduced mass the stretch of a bond to one of its atoms is too low, by up to about half where that atom is much the lighter. The layer is held still too, so the stretch of a heavy atom's bond to one of its light atoms can be several times too low. The layer's copies are spectators, and whatever the equation names is added to them. Every structure has that same count, which stay whole on the slab but are arranged anew, and its energy is taken against the layer alone, as its own search arranged it, which needn't be the lowest way. What is added can squeeze the spectators into the rest of a small cell, which can cost more than on a wide face at this coverage. Only a metal atom that is added, bare or in a complex, may bond to spectators, and not if one of its ligands is their like. Any other bond to one counts as another species, and so as another step. Whether such a layer would form, or last at a process's temperature, isn't tested here. Each reactant and product is at its lowest found, in a cell of its own with the whole layer. But H2* was sought by landing the free molecule, so a lower form may lie behind a barrier. A path may pass through such a form, and the values still count from the given one.", "the_layer_alone_in_rev-vdW-DF2": {"copies_by_their_bonds": {"P to 1 Rh": 3}}, "search": "The learned potential PET-MAD began 18 scans and 40 guesses with the bonds half made, tried tops in 64 further arrangements of the spectators, and refined the lowest. DFT tried 3 of its lowest paths, and a lower one may exist. Moves between sites, of the spectators too, are taken to be faster than the step.", "known_errors": ["Against 15 barriers of small molecules on Ru, Rh, Ir and NiAl, derived from measurements (three are those of functionals that match molecular beams, one of them RPBE), the mean absolute error was 0.41 eV (46% of the mean size) in rev-vdW-DF2, 0.50 (55%) in r²SCAN+rVV10, 0.35 (39%) in optB88-vdW and 0.16 (18%) in RPBE. On average rev-vdW-DF2 put the 7 from the gas 0.56 eV (77%) too low, the 5 splittings on the surface 0.29 eV (31%) too low and the 3 recombinations 0.28 eV (22%) too high. In rev-vdW-DF2, 29 differences between them of over 0.2 eV (0.87 on average) were 58% off, and 86% had the right sign. So rev-vdW-DF2 missed our pass mark (0.2 eV and 25%, with differences under 50% off and 85% right in sign). RPBE met it. Trends between faces are barely tested. No measured case had a halogen, a precursor or a large ligand, or was on Mo or a silicide.", "That check is of clean faces. Among spectators only two values were checked, water's binding among O on Ru and CO's barrier to burning among O on Rh (with 0.44 of a layer, against the measured 0.5), and the mean absolute error was 0.18 eV (20% of the mean size) in rev-vdW-DF2, 0.33 (37%) in r²SCAN+rVV10, 0.18 (21%) in optB88-vdW and 0.27 (30%) in RPBE. These are too few for a pass.", "A lower arrangement may exist. A fragment that is no step's reactant has seldom had such a start.", "Of 161 random states and tops on covered faces, a search twice as long from another seed found one lower by over 0.1 eV for 29 (18%), by 1.12 eV at most, and only a higher one for 25. It found one for 1 of the 2 that had none.", "In 14 random cases with no spin in the narrower cells, VASP's r²SCAN+rVV10 gave the saddles' heights over their two ends within 0.008 eV of this program's on average (1.0% of their mean size), and 0.04 eV at worst."], "outcome": "The top is a saddle that was converged on DFT's forces, with a negative curvature along its mode. DFT relaxations from its two sides gave the structures before and after it. Those could stop at 0.05 eV/Å, so either may be a shelf and no true minimum.", "top_above_the_reactants_eV": {"covered": {"rev-vdW-DF2": 0.02, "r²SCAN+rVV10": 0.01, "optB88-vdW": 0.03, "RPBE": 0.02, "range": "0.02 eV, of values near zero (0.02 eV without RPBE)"}, "clean": {"rev-vdW-DF2": 0.02, "r²SCAN+rVV10": 0.01, "optB88-vdW": 0.04, "RPBE": 0.03}}, "top_above_the_free_molecule_eV": {"covered": {"rev-vdW-DF2": -0.45, "r²SCAN+rVV10": -0.64, "optB88-vdW": -0.37, "RPBE": -0.19, "range": "0.45 eV, 109% of their mean size (0.27 eV without RPBE)", "signs": "agree"}, "clean": {"rev-vdW-DF2": -0.45, "r²SCAN+rVV10": -0.64, "optB88-vdW": -0.35, "RPBE": -0.19}}, "top_above_the_products_eV": {"covered": {"rev-vdW-DF2": 0.57, "r²SCAN+rVV10": 0.62, "optB88-vdW": 0.52, "RPBE": 0.49, "range": "0.13 eV, 24% of their mean size (0.10 eV without RPBE)"}, "clean": {"rev-vdW-DF2": 0.59, "r²SCAN+rVV10": 0.63, "optB88-vdW": 0.57, "RPBE": 0.55}}, "reaction_energy_eV": {"covered": {"rev-vdW-DF2": -0.55, "r²SCAN+rVV10": -0.61, "optB88-vdW": -0.49, "RPBE": -0.47, "range": "0.14 eV, 26% of their mean size (0.12 eV without RPBE)", "signs": "agree"}, "clean": {"rev-vdW-DF2": -0.57, "r²SCAN+rVV10": -0.62, "optB88-vdW": -0.53, "RPBE": -0.53}}, "rise_of_the_top_from_the_clean_face_eV": {"rev-vdW-DF2": 0.0, "r²SCAN+rVV10": 0.0, "optB88-vdW": -0.02, "RPBE": 0.01, "range": "0.03 eV, of values near zero (0.02 eV without RPBE)", "signs": "too near zero to tell"}, "entrance": "PET-MAD pressed the molecule through the layer onto the slab and lifted it off in several ways, and DFT relaxed only the highest point of the lowest one or two, with the height of its centre held and springs that keep its bonds from stretching far, which can raise it. A point whose layer then moved by over 0.8 Å is passed over, so the easiest way in may be lower. It lay 4.8 Å from the slab, and at 0.00 eV against the free molecule in rev-vdW-DF2. So no clear barrier over the gas was seen, but the potential may hide one further in.", "rates": {"about": "By transition-state theory, at kT/h over the highest in free energy of the top and the two sides, with no tunnelling, diffusion or count of equivalent paths. Where two fragments meet, a constant is per site, and is to be multiplied by both coverages. The adsorbate's atoms vibrate harmonically on a rigid slab, with imaginary modes and those under 50 cm⁻¹ raised to that, which understates the entropy of what is loosely bound. They leave out the layer's own vibrations and the entropy of its arrangements.", "°C": [200, 300, 400], "forward": "In every method its free energy only falls, so it's at the theory's ceiling of kT/h, about 1e13 per s.", "backward": {"rev-vdW-DF2_zero_point_change_to_the_top_eV": -0.04, "rev-vdW-DF2_prefactor_over_the_top_at_300_°C_per_s": "1.0e+14", "log10_rate_constant_per_s": {"rev-vdW-DF2": [7.9, 9.1, 10.0], "r²SCAN+rVV10": [7.3, 8.6, 9.5], "optB88-vdW": [8.5, 9.6, 10.4], "RPBE": [8.7, 9.8, 10.6], "range": [1.4, 1.2, 1.1], "range_without_RPBE": [1.2, 1.0, 0.9]}}, "from_the_gas": {"about": "Of an ideal gas that is trapped at every collision, and then either leaves or takes this step, on 15 sites a nm². It assumes a free way to where the path begins, which may be a ready hole in the layer, so the real chance may be orders of magnitude lower.", "collisions_per_site_and_s_at_10_Pa": [57000.0, 52000.0, 48000.0], "log10_chance_per_collision_if_the_way_in_is_free": {"rev-vdW-DF2": [0.0, 0.0, 0.0], "r²SCAN+rVV10": [0.0, 0.0, 0.0], "optB88-vdW": [0.0, 0.0, 0.0], "RPBE": [-0.1, -0.1, -0.1], "range": [0.1, 0.1, 0.1], "range_without_RPBE": [0.0, 0.0, 0.0]}}}, "in_rev-vdW-DF2": {"apart": {"H2*": "H to 1 Rh (×2)", "H*": "H to 3 Rh"}, "along_the_path": {"before": {"eV_against_the_top_on_the_structures_mesh": -0.01, "parting_H1–H2_Å": 0.98, "bonded": "H to 1 Rh (×2)"}, "top": {"eV_against_the_top_on_the_structures_mesh": 0.0, "parting_H1–H2_Å": 1.14, "bonded": "H to 1 Rh (×2)"}, "after": {"eV_against_the_top_on_the_structures_mesh": -0.58, "parting_H1–H2_Å": 3.1, "bonded": "H to 3 Rh (×2)"}}, "at_the_top": {"bonds_to_the_slab_Å": {"H1–Rh(s)": [1.61], "H2–Rh(s)": [1.61]}, "bader_charge_e": 0.02, "bader_charges_e": {"H1": 0.01, "H2": 0.01}, "work_function_eV": {"the_layer_alone": 5.61, "with_it": 5.5}, "wavenumbers_cm-1": "639i 122 194 301 1953 1969", "to_the_nearest_spectators_Å": ["H2–F(l) 3.76", "H1–F(l) 3.90", "H1–F(l) 4.19"], "structure_Å": "H1 0.00 0.00 1.48; H2 0.84 -0.78 1.48; Rh(s) 0.43 -0.38 -0.03; F(l) 2.42 -3.87 2.91; F(l) -3.61 -0.35 2.92; F(l) 2.39 3.12 2.91"}}, "doubts": ["Some of these results are doubtful; see the notes after them."], "notes_on_the_results": {"doubts": ["On PET-MAD 7 of 56 starts of H2* broke up, so it may split where it reaches the slab, as most of those starts put it in a ready hole in the layer. Its state is only the lowest that stayed whole.", "On PET-MAD 30 of 40 starts of H2* on the clean face broke up, so it may split as it lands. Its state is only the lowest that stayed whole."]}, "run_times": ["a search for a fragment's layers with the learned potential PET-MAD (96 atoms): 1,648 s on 16 vCPUs (AMD EPYC).", "anneals by molecular dynamics, and relaxations with a learned potential, and not DFT (76 atoms): 96 s on one shared H100.", "relaxations with a learned potential, and not DFT (76 atoms): 1 s on one shared H100.", "rev-vdW-DF2 relaxation of a slab in our DFT code, 4 runs (76 atoms): 60 to 144 s each on 16 vCPUs (AMD EPYC).", "rev-vdW-DF2 single point on a slab in our DFT code, with a search for lower electronic states, 3 runs (76 to 78 atoms): 48 to 622 s each on 16 vCPUs (AMD EPYC, Intel Xeon).", "a search for a fragment's poses with the learned potential PET-MAD (66 atoms): 152 s on 16 vCPUs (AMD EPYC).", "a search for a step's saddles with the learned potential PET-MAD, 2 runs (66 to 78 atoms): 531 to 860 s each on 16 vCPUs (AMD EPYC).", "a search for a fragment's poses among spectators with the learned potential PET-MAD (78 atoms): 460 s on 16 vCPUs (AMD EPYC).", "rev-vdW-DF2 search for a saddle and its ends in our DFT code, with the learned potential PET-MAD choosing the steps (78 atoms): 955 s on 16 vCPUs (Intel Xeon).", "r²SCAN+rVV10 single point on a slab in our DFT code, with a search for lower electronic states, 2 runs (76 to 78 atoms): 117 to 149 s each on 16 vCPUs (AMD EPYC).", "optB88-vdW single point on a slab in our DFT code, with a search for lower electronic states, 2 runs (76 to 78 atoms): 39 to 64 s each on 16 vCPUs (AMD EPYC).", "RPBE single point on a slab in our DFT code, with a search for lower electronic states, 2 runs (76 to 78 atoms): 44 to 51 s each on 16 vCPUs (AMD EPYC, Intel Xeon).", "rev-vdW-DF2 force constants of an adsorbate by finite differences in our DFT code (78 atoms): 129 s on 16 vCPUs (AMD EPYC)."]}